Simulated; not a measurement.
{"material": "amorphous Al₀.₆Si₀.₄O₁.₇ on monolayer WS₂", "family": "amorphous insulators on monolayer channels", "design": {"channel": "WS2", "host": "Al", "guest": "Si", "share": 0.4, "nitrogen": 0}, "what": "one cell of amorphous Al₀.₆Si₀.₄O₁.₇", "formula": "Al26O73Si17", "method": "Quenched from the melt with the learned potential PET-MAD, which also gave the vibrations, and relaxed with its cell in r²SCAN (our DFT code). The gap with vibrations is from one snapshot, so its difference from the gap at rest is noisy. A gap is at Γ. It passes over one filled level for every 20 anions, and up to as many empty ones that are spread over fewer than ten atoms. The optical permittivity is from r²SCAN in VASP.", "check_against_measurements": {"summary": "This method failed its check, against 20 barriers for holes by photoemission on MoS₂ and WS₂ of one or more layers. A change of insulator was 1.31 eV off (root mean square), where 0.5 was allowed and predicting no change gives 1.28. The values were 1.0 eV off, and the worst, one each of TiO₂ and ZnO, 2.5 eV. Three changes of channel on silica were 0.95 eV off, against 0.57. Six conduction edges by internal photoemission were from 0.4 eV too low to 1.4 eV too high. These figures are from before hydrogen was tethered to the anions in the melt. The channel's gap, which the barrier for electrons subtracts, is unchecked, as are the density, the permittivity and the bonds.", "properties": {}}, "caveats": ["By our own rule, a cell is partly crystallised if its cations' strongest Bragg peak is over half a perfect crystal's. Glassy ones have 0.15 to 0.4 of it, and some lie between.", "The hybrid's gaps of these glasses can miss those of real films by about 2 eV either way. Silica's is 9.9 eV against a measured 8.9 (Afanas'ev and Stesmans, 2000)."], "quench_ps": 13.8, "partly_crystallised": false, "density_g_cm3": 2.255, "optical_permittivity_zz": 2.192, "gap_ev": {"r2scan": 4.991, "hse06": 6.058, "dielectric_dependent_pbe0": 8.932, "dielectric_dependent_pbe0_with_vibrations": 8.395}, "cations": {"Al": {"anions_around": 4.269, "median_bond_angstrom": 1.793}, "Si": {"anions_around": 4.0, "median_bond_angstrom": 1.624}}, "largest_force_left_ev_angstrom": 0.053, "structure_from_learned_potential": {"lattice_angstrom": [[11.989, 0.0, 0.0], [0.0, 11.989, 0.0], [0.0, 0.0, 11.989]], "sites_fractional": [["O", 0.1431, 0.8799, 0.9282], ["Si", 0.7634, 0.6178, 0.627], ["O", 0.7958, 0.6108, 0.0728], ["Al", 0.2091, 0.2452, 0.8846], ["Al", 0.9402, 0.068, 0.0959], ["O", 0.8094, 0.0976, 0.0248], ["O", 0.9768, 0.8784, 0.7871], ["Al", 0.8116, 0.4531, 0.7704], ["Al", 0.4827, 0.4318, 0.4076], ["O", 0.6909, 0.5687, 0.7312], ["O", 0.6237, 0.4501, 0.3612], ["O", 0.9248, 0.9961, 0.2371], ["O", 0.291, 0.3442, 0.8284], ["O", 0.0895, 0.4945, 0.5546], ["Si", 0.579, 0.9806, 0.1074], ["O", 0.0712, 0.1155, 0.1097], ["O", 0.6677, 0.6596, 0.2781], ["Al", 0.7844, 0.9834, 0.9328], ["O", 0.937, 0.9487, 0.9936], ["O", 0.2257, 0.9644, 0.7275], ["O", 0.5146, 0.0762, 0.6505], ["Si", 0.7368, 0.3706, 0.3364], ["O", 0.444, 0.1204, 0.8627], ["Al", 0.2737, 0.8448, 0.6371], ["O", 0.3971, 0.3515, 0.3303], ["O", 0.794, 0.0201, 0.7911], ["Al", 0.1214, 0.1586, 0.4559], ["Al", 0.9131, 0.8613, 0.2939], ["O", 0.0829, 0.5143, 0.9086], ["Si", 0.6007, 0.088, 0.5501], ["O", 0.1637, 0.6492, 0.4186], ["Al", 0.4241, 0.3857, 0.8228], ["Si", 0.0978, 0.7602, 0.4556], ["O", 0.3454, 0.9336, 0.9205], ["O", 0.6467, 0.2178, 0.5598], ["Al", 0.7916, 0.2668, 0.572], ["O", 0.9949, 0.72, 0.5416], ["O", 0.6607, 0.2754, 0.0423], ["O", 0.4096, 0.8625, 0.5981], ["O", 0.0016, 0.1501, 0.3829], ["Si", 0.1989, 0.0976, 0.6946], ["O", 0.872, 0.1885, 0.197], ["Si", 0.8244, 0.0345, 0.6623], ["O", 0.2073, 0.4427, 0.3749], ["Al", 0.6207, 0.8267, 0.8853], ["O", 0.1389, 0.1531, 0.7983], ["Al", 0.0065, 0.6279, 0.8703], ["Al", 0.5918, 0.3339, 0.6392], ["O", 0.8022, 0.7481, 0.6387], ["O", 0.8657, 0.1557, 0.625], ["O", 0.1757, 0.8377, 0.5321], ["O", 0.6516, 0.077, 0.18], ["Si", 0.615, 0.3948, 0.0091], ["Al", 0.7395, 0.1899, 0.1228], ["O", 0.6288, 0.9589, 0.9777], ["O", 0.7343, 0.3583, 0.6798], ["O", 0.0199, 0.6757, 0.7356], ["O", 0.4646, 0.5031, 0.7441], ["O", 0.6806, 0.2608, 0.2767], ["Al", 0.3765, 0.0644, 0.9786], ["Si", 0.5284, 0.8117, 0.6311], ["O", 0.2684, 0.775, 0.7687], ["O", 0.5697, 0.6932, 0.9006], ["O", 0.7872, 0.8465, 0.3794], ["O", 0.5875, 0.8559, 0.7453], ["O", 0.7214, 0.445, 0.9235], ["Si", 0.441, 0.1515, 0.7358], ["O", 0.129, 0.0963, 0.5817], ["O", 0.2688, 0.1679, 0.0003], ["Al", 0.8423, 0.7529, 0.0365], ["Al", 0.7134, 0.5486, 0.1883], ["Al", 0.0064, 0.588, 0.6176], ["O", 0.6153, 0.4828, 0.1096], ["O", 0.9313, 0.3757, 0.8209], ["O", 0.7879, 0.0926, 0.3797], ["O", 0.8855, 0.9266, 0.5977], ["O", 0.8657, 0.5778, 0.872], ["O", 0.2319, 0.2273, 0.4064], ["Al", 0.6564, 0.122, 0.3232], ["Si", 0.012, 0.8692, 0.9137], ["Al", 0.7052, 0.8015, 0.2586], ["Si", 0.1953, 0.5288, 0.4773], ["O", 0.8361, 0.7978, 0.1784], ["O", 0.9789, 0.7416, 0.9675], ["O", 0.4972, 0.279, 0.735], ["Si", 0.8989, 0.1145, 0.3086], ["O", 0.0996, 0.304, 0.9725], ["O", 0.6055, 0.8713, 0.1834], ["O", 0.4804, 0.5808, 0.4397], ["O", 0.8015, 0.4535, 0.2532], ["O", 0.7079, 0.0073, 0.5832], ["O", 0.5071, 0.6753, 0.6531], ["O", 0.8718, 0.5342, 0.6466], ["Al", 0.6194, 0.5985, 0.4045], ["Al", 0.4398, 0.5495, 0.5932], ["Al", 0.754, 0.8619, 0.5295], ["Si", 0.0127, 0.4001, 0.9277], ["O", 0.9207, 0.4295, 0.0296], ["O", 0.4565, 0.0291, 0.0951], ["O", 0.7172, 0.6019, 0.5057], ["O", 0.7677, 0.8246, 0.9329], ["O", 0.301, 0.5398, 0.5588], ["O", 0.3206, 0.1542, 0.6757], ["O", 0.5076, 0.4124, 0.5526], ["Al", 0.9457, 0.801, 0.6679], ["Al", 0.5552, 0.6135, 0.7837], ["O", 0.2167, 0.3015, 0.201], ["O", 0.0353, 0.8201, 0.353], ["Al", 0.1642, 0.2199, 0.0961], ["Si", 0.2506, 0.8835, 0.8456], ["Si", 0.8252, 0.511, 0.9827], ["Si", 0.2633, 0.3295, 0.3234], ["O", 0.504, 0.3975, 0.9402], ["O", 0.8046, 0.338, 0.4474], ["O", 0.5645, 0.0725, 0.4231], ["O", 0.6143, 0.8178, 0.5258]]}, "structure_after_r2scan": {"lattice_angstrom": [[12.155, 0.176, -0.36], [0.176, 12.179, -0.077], [-0.36, -0.077, 11.687]], "sites_fractional": [["O", 0.1463, 0.8748, 0.938], ["Si", 0.7615, 0.6204, 0.6247], ["O", 0.8054, 0.61, 0.0805], ["Al", 0.2146, 0.2541, 0.8793], ["Al", 0.9428, 0.0656, 0.0993], ["O", 0.8109, 0.0911, 0.0225], ["O", 0.9761, 0.8721, 0.794], ["Al", 0.8094, 0.4569, 0.7684], ["Al", 0.4812, 0.4331, 0.3968], ["O", 0.6938, 0.572, 0.7288], ["O", 0.6183, 0.4519, 0.3531], ["O", 0.9263, 0.9998, 0.2445], ["O", 0.2945, 0.35, 0.8269], ["O", 0.093, 0.4958, 0.5618], ["Si", 0.5843, 0.9849, 0.1057], ["O", 0.0711, 0.1139, 0.1026], ["O", 0.6648, 0.6619, 0.2733], ["Al", 0.7861, 0.975, 0.9341], ["O", 0.9403, 0.941, 0.0038], ["O", 0.2245, 0.9639, 0.7344], ["O", 0.5138, 0.0782, 0.6422], ["Si", 0.733, 0.3727, 0.3388], ["O", 0.4456, 0.1199, 0.8595], ["Al", 0.2731, 0.8415, 0.6449], ["O", 0.3904, 0.3515, 0.3261], ["O", 0.7922, 0.013, 0.7922], ["Al", 0.1301, 0.1599, 0.4522], ["Al", 0.9042, 0.8685, 0.3002], ["O", 0.0828, 0.5109, 0.9158], ["Si", 0.5985, 0.0908, 0.5449], ["O", 0.1493, 0.6419, 0.4159], ["Al", 0.4242, 0.3898, 0.8146], ["Si", 0.0884, 0.7525, 0.4593], ["O", 0.3431, 0.9408, 0.9336], ["O", 0.6437, 0.2168, 0.5632], ["Al", 0.7862, 0.2631, 0.5805], ["O", 0.9877, 0.7147, 0.5417], ["O", 0.6736, 0.2789, 0.0326], ["O", 0.402, 0.8601, 0.5979], ["O", 0.0048, 0.162, 0.3848], ["Si", 0.2024, 0.0935, 0.6912], ["O", 0.8738, 0.1896, 0.1968], ["Si", 0.822, 0.03, 0.6635], ["O", 0.2001, 0.4369, 0.3775], ["Al", 0.6235, 0.8241, 0.8868], ["O", 0.1459, 0.1626, 0.7879], ["Al", 0.0066, 0.6254, 0.8783], ["Al", 0.5879, 0.3337, 0.64], ["O", 0.7993, 0.7479, 0.6396], ["O", 0.8605, 0.15, 0.633], ["O", 0.1683, 0.8231, 0.543], ["O", 0.6631, 0.0776, 0.1763], ["Si", 0.6259, 0.3978, 0.0031], ["Al", 0.7437, 0.1861, 0.1163], ["O", 0.6309, 0.9551, 0.9768], ["O", 0.729, 0.3584, 0.6851], ["O", 0.016, 0.6712, 0.7413], ["O", 0.471, 0.504, 0.7388], ["O", 0.6816, 0.264, 0.2732], ["Al", 0.3796, 0.0725, 0.9774], ["Si", 0.524, 0.8109, 0.6267], ["O", 0.2747, 0.7774, 0.7803], ["O", 0.5766, 0.6932, 0.9014], ["O", 0.7814, 0.8502, 0.382], ["O", 0.5861, 0.8549, 0.7444], ["O", 0.7275, 0.4496, 0.9217], ["Si", 0.4412, 0.1514, 0.7294], ["O", 0.1345, 0.0837, 0.571], ["O", 0.2711, 0.1722, 0.9981], ["Al", 0.8477, 0.7496, 0.0405], ["Al", 0.7216, 0.552, 0.1902], ["Al", 0.0025, 0.5847, 0.6189], ["O", 0.6261, 0.4852, 0.106], ["O", 0.9301, 0.3787, 0.8181], ["O", 0.7939, 0.1, 0.3845], ["O", 0.88, 0.9218, 0.5991], ["O", 0.8676, 0.5793, 0.8774], ["O", 0.2383, 0.2268, 0.4103], ["Al", 0.6621, 0.1286, 0.3205], ["Si", 0.0159, 0.8632, 0.9246], ["Al", 0.7018, 0.8008, 0.2576], ["Si", 0.1901, 0.5267, 0.4791], ["O", 0.83, 0.801, 0.1811], ["O", 0.9839, 0.7385, 0.9779], ["O", 0.4901, 0.2786, 0.7267], ["Si", 0.9002, 0.1196, 0.3135], ["O", 0.1034, 0.303, 0.9673], ["O", 0.6021, 0.8767, 0.1839], ["O", 0.474, 0.5804, 0.4276], ["O", 0.8018, 0.4548, 0.2657], ["O", 0.7039, 0.0066, 0.5797], ["O", 0.5076, 0.6756, 0.647], ["O", 0.8692, 0.5346, 0.6441], ["Al", 0.6095, 0.5995, 0.3943], ["Al", 0.4413, 0.5517, 0.5842], ["Al", 0.7447, 0.8609, 0.5315], ["Si", 0.0142, 0.4003, 0.9291], ["O", 0.9285, 0.4282, 0.0341], ["O", 0.4666, 0.0437, 0.0961], ["O", 0.7088, 0.6065, 0.5004], ["O", 0.7706, 0.8209, 0.933], ["O", 0.3019, 0.5429, 0.5566], ["O", 0.3196, 0.1471, 0.6678], ["O", 0.5093, 0.4154, 0.5455], ["Al", 0.9428, 0.7966, 0.6704], ["Al", 0.56, 0.6131, 0.7814], ["O", 0.2083, 0.2975, 0.1994], ["O", 0.0267, 0.8183, 0.3557], ["Al", 0.1616, 0.2145, 0.0892], ["Si", 0.2502, 0.8848, 0.8569], ["Si", 0.8317, 0.5115, 0.9872], ["Si", 0.2596, 0.3273, 0.3245], ["O", 0.512, 0.3994, 0.9331], ["O", 0.7966, 0.3378, 0.4577], ["O", 0.5672, 0.08, 0.411], ["O", 0.6059, 0.8204, 0.522]]}, "run_times": ["r²SCAN and HSE06 on the channel in our DFT code, 2 runs (3 to 12 atoms): 22 to 28 s each on 16 vCPUs (AMD EPYC, Intel Xeon).", "melt, quench and vibrations of the glass with PET-MAD, 6 runs (116 atoms): 2,317 to 2,415 s each on 4 vCPUs (AMD EPYC).", "r²SCAN relaxation of the glass in our DFT code, 6 runs (116 atoms): 118 to 211 s each on 16 vCPUs (AMD EPYC, Intel Xeon).", "levels of the glass in our DFT code, once with HSE06 and twice with dielectric-dependent PBE0, 6 runs (116 atoms): 167 to 314 s each on 16 vCPUs (AMD EPYC, Intel Xeon).", "melt and quench of the film with PET-MAD, 16 runs (147 atoms): 955 to 2,383 s each on 4 vCPUs (AMD EPYC, Intel Xeon).", "relaxation of the sheet on the film with PET-MAD and D3, 16 runs (183 atoms): 334 to 704 s each on 4 vCPUs (AMD EPYC, Intel Xeon).", "r²SCAN+rVV10 relaxation of the stack in our DFT code, 16 runs (183 atoms): 50 to 267 s each on 16 vCPUs (AMD EPYC, Intel Xeon)."]}